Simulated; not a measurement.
{"formula": "NbAuIn2", "space_group": "P4/mmm", "property": "relaxed structure and formation energy", "method": {"name": "r²SCAN", "program": "dft", "known_error": "On alloys and other crystals with few anions or none in our tests, it missed measured formation enthalpies by 0.05 eV per atom and volumes by 1.5% on average. Its competing phases and elements may have used any of our builds. Put on one zero, their energies agreed within 0.13 meV per atom in nine of ten, but about one magnetic run in fifty ended in another state."}, "notes": ["A learned potential took the relaxation's first steps, and DFT finished it. No distortion of lower symmetry was looked for, except any that an order of spins or orbitals brings, so the crystal may be unstable against one.", "The values with spin–orbit coupling rest on a further run, with no atom moved. All the others leave it out.", "The hull is built from a list of measured and predicted phases of these elements, in the same method. Most of those were relaxed by a learned potential and then loosely by DFT, which in a few left the potential's cell as it was.", "In our tests the cohesive energies of 22 transition metals missed by 0.4 eV per atom on average, and a compound carries its elements' errors in proportion.", "The states at the Fermi level are averaged over about 0.1 eV.", "The formation energy is relative to bcc Nb, fcc Au and tetragonal In.", "Our list of phases has no other structure of this formula, so none was compared."], "values": {"formation_energy_eV_per_atom": -0.137, "energy_above_hull_meV_per_atom": 108, "cohesive_energy_eV_per_atom": 3.8, "band_gap_eV": 0.0, "states_at_fermi_level_per_eV_per_atom": 0.25, "unenhanced_sommerfeld_coefficient_mJ_per_K2_per_mol_of_atoms": 0.6, "density_g_per_cm3": 11.18, "volume_Å3_per_atom": 19.29, "magnetic_order": "none", "formation_energy_with_spin_orbit_eV_per_atom": -0.147, "band_gap_with_spin_orbit_eV": 0.0, "states_at_fermi_level_with_spin_orbit_per_eV_per_atom": 0.26, "dimensions_of_bonding": 3, "is_polar": false, "nearest_neighbours_Å": {"Au–In": 2.98, "Nb–In": 2.98}, "neighbours": {"Nb": "8 In at 2.98 Å and 4 Au at 3.09 Å [cuboctahedron]", "Au": "8 In at 2.98 Å and 4 Nb at 3.09 Å [cuboctahedron]", "In": "4 Nb at 2.98 Å, 4 Au at 2.98 Å and 4 In at 3.09 Å [cuboctahedron]"}, "lowest_mixture_of_other_formulas": [{"formula": "AuIn2", "space_group": "Fm-3m", "share_of_atoms": 0.643, "formation_energy_eV_per_atom": -0.312, "structure_is_from": "the Materials Project"}, {"formula": "Nb4AuIn", "space_group": "Cmmm", "share_of_atoms": 0.214, "formation_energy_eV_per_atom": -0.149, "structure_is_from": "Alexandria"}, {"formula": "Nb3In", "space_group": "P4/mmm", "share_of_atoms": 0.143, "formation_energy_eV_per_atom": -0.085, "structure_is_from": "Alexandria"}], "energy_above_that_mixture_meV_per_atom": 108}, "structure": {"cell": {"a": 4.367, "c": 4.046}, "sites": [["Nb", "1a", 0, 0, 0], ["Au", "1c", 0.5, 0.5, 0], ["In", "2e", 0, 0.5, 0.5]], "relaxed_in": "r²SCAN", "before_relaxation": {"source": "a calculated one from the Alexandria database", "space_group": "P4/mmm", "cell": {"a": 4.406, "c": 4.069}, "sites": [["Nb", "1a", 0, 0, 0], ["Au", "1c", 0.5, 0.5, 0], ["In", "2e", 0, 0.5, 0.5]]}}, "notes_on_the_results": {"notes": ["No lower state came from starting with parallel or opposed spins."]}, "run_times": {"relaxation_and_ground_state": ["The learned potential PET-MAD, first guess at the structure, which DFT may not use (4 atoms): 12 s on 4 vCPUs (Intel Xeon).", "r²SCAN single point, 9 runs: from 6 s (4 atoms, 384 k-points, spin-polarised, light settings) to 19 s (8 atoms, 192 k-points, spin-polarised, light settings) on 4 vCPUs, summing to 97 s.", "r²SCAN relaxation (4 atoms, 490 k-points, 5 steps): 20 s on 4 vCPUs (Intel Xeon).", "r²SCAN relaxation (4 atoms, 2,662 k-points, 4 steps): 10 s on 16 vCPUs (AMD EPYC).", "r²SCAN single point with band energies (4 atoms, 588 k-points, bands at 262 k-points): 22 s on 4 vCPUs (Intel Xeon).", "r²SCAN single point with density of states (4 atoms, 2,000 k-points): 9 s on 4 vCPUs (AMD EPYC).", "r²SCAN+SOC single point with density of states (4 atoms, 2,000 k-points): 11 s on 16 vCPUs (AMD EPYC).", "Together these used 16 vCPU-minutes."]}}